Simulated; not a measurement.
{"formula": "SrLaPt8B2", "space_group": "P6/mmm", "property": "electric field gradients and quadrupole couplings", "method": {"name": "r²SCAN", "program": "dft", "known_error": "These runs use's own PAW data, which differ from the ground state's."}, "notes": ["The gradients are for atoms at rest. Vzz is the tensor's principal value of largest size. A coupling is the size of eQVzz/h, for the isotope's tabulated quadrupole moment Q (Stone, IAEA, INDC(NDS)-0833, 2021). A site's number counts its element's sites in the structure's order.", "Spin–orbit coupling is left out, which can move the gradients at and beside Pt. In our tests it moved some heavy elements' by next to nothing, and Bi's in Bi₂Se₃ by over half."], "caution": "Some of these results are doubtful; see the notes after them.", "structure": {"cell": {"a": 5.532, "c": 7.603}, "sites": [["Sr", "1a", 0, 0, 0], ["La", "1b", 0, 0, 0.5], ["Pt", "2c", "1/3", "2/3", 0], ["Pt", "6i", 0.5, 0, 0.3007], ["B", "2d", "1/3", "2/3", 0.5]], "relaxed_in": "r²SCAN", "starting_structure": "a calculated one from the Open Quantum Materials Database"}, "values": {"sites": {"Sr": {"Vzz_1e21_V_per_m2": 9.86, "asymmetry": 0.0, "isotope": "87Sr", "quadrupole_coupling_size_MHz": 72.7, "highest_NQR_line_MHz": 12.1}, "La": {"Vzz_1e21_V_per_m2": 16.7, "asymmetry": 0.0, "isotope": "139La", "quadrupole_coupling_size_MHz": 83.1, "highest_NQR_line_MHz": 17.8}, "Pt1": {"Vzz_1e21_V_per_m2": -11.8, "asymmetry": 0.0, "Vzz_axis": "along c"}, "Pt2": {"Vzz_1e21_V_per_m2": 20.2, "asymmetry": 0.98}, "B": {"Vzz_1e21_V_per_m2": -0.28, "asymmetry": 0.0, "isotope": "11B", "quadrupole_coupling_size_MHz": 0.273, "highest_NQR_line_MHz": 0.137}}}, "ground_state": {"method": "r²SCAN", "program": "dft", "energy_above_hull_meV_per_atom": 42, "magnetic_order": "none"}, "notes_on_the_results": {"notes": ["By Löwdin's projections in the DFT code, Pt1's d orbitals hold 9.12 electrons, and dxy + dx²−y² − (dxz + dyz)/2 − dz² is +0.20, with z along the axis of Vzz; Pt2's d orbitals hold 8.88 electrons, and dxy + dx²−y² − (dxz + dyz)/2 − dz² is −0.17, with z along the axis of Vzz. These counts move charge from anions to cations, so they compare only between sites with like neighbours, and to about 0.03 electron. A positive imbalance makes Vzz more positive, but uneven p orbitals, which aren't counted, often outweigh it.", "The gradient at Pt1 and Pt2 is what is left of large parts that cancel.", "At Sr, La and B, a coarser mesh of k-points may change the gradient by up to a quarter, or by 0.04 × 10²¹ V/m² where it is small.", "We haven't compared a gradient at Pt1 and Pt2 with measurement, so the known error doesn't cover it.", "Where the asymmetry is near 1, Vzz's sign and axis say little.", "The remaining notes are on the crystal's structure and ground state.", "The crystal lies 42 meV per atom above another structure of this formula, one from OQMD in space group P6/mmm too but with its atoms arranged differently."]}, "run_times": {"this_property": ["r²SCAN single point with electric field gradients (12 atoms, 1,296 k-points): 2.1 min on 4 vCPUs (Intel Xeon).", "r²SCAN single point with electric field gradients on a coarser k-mesh as a check (12 atoms, 567 k-points): 42 s on 4 vCPUs (Intel Xeon).", "r²SCAN single point (12 atoms, 567 k-points): 74 s on 4 vCPUs (Intel Xeon).", "Together these used 16 vCPU-minutes."]}}